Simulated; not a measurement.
{"formula": "MgMoN2", "space_group": "P6_3/mmc", "property": "shifts of the vibrations at Γ with pressure", "method": {"name": "harmonic modes at Γ, from force constants by perturbation theory in r²SCAN, in cells with 2% less and more volume, with the shape and atoms relaxed", "program": "The DFT code, with our own scripts for the modes and their slopes", "known_error": "In our tests on 14 insulators without moments, half of 62 measured slopes, all under 10 cm⁻¹ per GPa, were met within 0.4, and nine in ten within 1.1."}, "notes": ["A Grüneisen parameter is −d ln ν/d ln V, and a slope is that times the frequency over the bulk modulus, both at zero pressure and 0 K.", "In our tests, two codes' Grüneisen parameters differed by up to 0.15 for lines above 170 cm⁻¹, and mostly by up to 0.4 for those from 90 to 150, and none under 90 was compared. For a line near 90 cm⁻¹ that pressure softens fast, they were −5.9 and −4.4.", "Polar modes are taken at their transverse frequencies."], "structure": {"cell": {"a": 2.909, "c": 10.527}, "sites": [["Mg", "2a", 0, 0, 0], ["Mo", "2c", "1/3", "2/3", 0.25], ["N", "4f", "1/3", "2/3", 0.6275]], "relaxed_in": "r²SCAN", "starting_structure": "a measured one from the Crystallography Open Database"}, "values": {"highest_mode_slope_cm-1_per_GPa": 3.4, "highest_mode_gruneisen_parameter": 1.13, "least_gruneisen_parameter_of_modes_from_50_cm-1": 1.05, "modes": [{"frequency_cm-1": 123, "symmetry": "E2g", "allowed_in": "Raman", "gruneisen_parameter": 2.1, "slope_cm-1_per_GPa": 1.0, "kinetic_energy_and_motion": "Mo 85%, N 15%"}, {"frequency_cm-1": 265, "symmetry": "E1u", "allowed_in": "infrared", "gruneisen_parameter": 2.34, "slope_cm-1_per_GPa": 2.4, "kinetic_energy_and_motion": "Mg 79%, Mo 21%"}, {"frequency_cm-1": 406, "symmetry": "A2u", "allowed_in": "infrared", "gruneisen_parameter": 1.96, "slope_cm-1_per_GPa": 3.0, "kinetic_energy_and_motion": "Mg 83%, Mo 16%; stretches Mg–N"}, {"frequency_cm-1": 538, "symmetry": "E1g", "allowed_in": "Raman", "gruneisen_parameter": 1.49, "slope_cm-1_per_GPa": 3.0, "kinetic_energy_and_motion": "N 100%; stretches Mo–N and Mg–N"}, {"frequency_cm-1": 575, "symmetry": "E2g", "allowed_in": "Raman", "gruneisen_parameter": 1.42, "slope_cm-1_per_GPa": 3.1, "kinetic_energy_and_motion": "N 85%, Mo 15%; stretches Mo–N"}, {"frequency_cm-1": 579, "symmetry": "E1u", "allowed_in": "infrared", "gruneisen_parameter": 1.52, "slope_cm-1_per_GPa": 3.3, "kinetic_energy_and_motion": "N 81%; stretches Mo–N and Mg–N"}, {"frequency_cm-1": 714, "symmetry": "A2u", "allowed_in": "infrared", "gruneisen_parameter": 1.24, "slope_cm-1_per_GPa": 3.4, "kinetic_energy_and_motion": "N 80%, Mo 20%; stretches Mo–N"}, {"frequency_cm-1": 779, "symmetry": "A1g", "allowed_in": "Raman", "gruneisen_parameter": 1.05, "slope_cm-1_per_GPa": 3.1, "kinetic_energy_and_motion": "N 100%; stretches Mo–N and Mg–N"}, {"frequency_cm-1": 791, "symmetry": "B1g", "allowed_in": "neither Raman nor infrared", "gruneisen_parameter": 1.14, "slope_cm-1_per_GPa": 3.4, "kinetic_energy_and_motion": "N 86%; stretches Mo–N"}, {"frequency_cm-1": 793, "symmetry": "B2u", "allowed_in": "neither Raman nor infrared", "gruneisen_parameter": 1.13, "slope_cm-1_per_GPa": 3.4, "kinetic_energy_and_motion": "N 89%; stretches Mg–N and Mo–N"}], "other_modes_as_cm-1_and_gruneisen_parameter": [[210, 1.41], [230, 2.21], [428, 1.12], [543, 1.64]], "bulk_modulus_GPa": 264, "percent_change_of_axes_for_1_percent_of_volume": {"a": 0.31, "c": 0.37}}, "ground_state": {"method": "r²SCAN", "program": "dft", "energy_above_hull_meV_per_atom": 0, "magnetic_order": "none"}, "notes_on_the_results": {"notes": ["A separate calculation of its harmonic spectrum, by frozen waves, found no imaginary mode at its own wavevectors.", "The remaining notes are on the crystal's structure and ground state.", "At its size, the gap in r²SCAN is typically 20 to 40% too narrow, by our tests, and can be under half the real one."]}, "run_times": {"this_property": ["r²SCAN relaxation in a fixed cell, 5 runs (8 atoms, 676 k-points): from 5 s (1 step) to 10 s (3 steps) on 4 vCPUs (AMD EPYC), summing to 38 s.", "r²SCAN DFPT Γ-point phonons with their ground state, 3 runs (8 atoms, 243 k-points): 28 to 30 s each on 16 vCPUs, summing to 88 s.", "Together these used 26 vCPU-minutes."]}}